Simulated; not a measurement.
{"formula": "Ti4AuSiC2", "space_group": "P-6m2", "property": "Bader charges", "method": {"name": "r²SCAN, with Bader's analysis of the density", "program": "our DFT code", "known_error": "In our tests on over 100 crystals, our DFT code's and VASP's mean charges of an element differed by 0.01 e in the median, and by about 0.3 e at most, in perchlorates, where our DFT code's match a calculation with all the electrons."}, "notes": ["Sites are numbered by element in the order of the structure's list, and are given only where an element's atoms differ by 0.05 e or more.", "A Bader charge is not an oxidation state: in a salt it's usually smaller, and in an alloy it also counts how the atoms share the space.", "Our own script averages the atoms' charges, and gives any maximum of the density on a bond between two like atoms of a non-metal or metalloid to those atoms.", "Electrons between the atoms, as in an electride, count as an atom's unless the density has a maximum there.", "The values leave out spin–orbit coupling."], "structure": {"cell": {"a": 3.055, "c": 13.22}, "sites": [["Ti", "2g", 0, 0, 0.3468], ["Ti", "2h", "1/3", "2/3", 0.1702], ["Au", "1a", 0, 0, 0], ["Si", "1d", "1/3", "2/3", 0.5], ["C", "2i", "2/3", "1/3", 0.2571]], "relaxed_in": "r²SCAN", "starting_structure": "a calculated one from the Open Quantum Materials Database"}, "values": {"mean_charges_e": {"Ti": 1.56, "Au": -1.12, "Si": -1.08, "C": -2.02}, "charges_of_unlike_sites_e": {"Ti1": 1.53, "Ti2": 1.6}, "mean_basin_volumes_Å3": {"Ti": 9.2, "Au": 23.6, "Si": 20.7, "C": 12.8}}, "ground_state": {"method": "r²SCAN", "program": "our DFT code", "energy_above_hull_meV_per_atom": 47, "magnetic_order": "none"}, "run_times": {"this_property": ["Our DFT code, r²SCAN single point with Bader charges (8 atoms, 1,024 k-points): 17 s on 4 vCPUs (AMD EPYC)."]}}